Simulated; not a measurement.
{"formula": "HfNbMn4", "space_group": "F-43m", "property": "optical response and colour of a metal", "method": {"name": "r²SCAN", "program": "dft", "known_error": "In our tests on 21 metals, its reflectance near 633 nm missed the measured one by 4 percentage points in the median, but by 19 to 28 in copper, TiN and AuAl₂, and in an earlier test by 38 in VN."}, "notes": ["The spectrum is that of independent particles, without local fields or spin–orbit coupling. The free electrons' damping isn't calculated, but taken as 0.1 eV. The transitions between bands are smeared by 0.1 eV, and their lifetimes, which would smooth peaks and dips, are left out.", "A reflectance is a flat surface's at normal incidence, and the colour is that of its mirror reflection in daylight. They and ε are means over polarisations. The film is free-standing and has that mean ε, and the sunlight is AM1.5G. The sphere is far smaller than the wavelength, and a value for a range is a mean over photon energy.", "These are the figures of the magnetic order that is given, and can change much with that order. The plasma energy and colour can be far off if the moments are false. Its magnetic order, with its orbitals, has less symmetry than the structure, and so adds to any difference between polarisations. Domains, or warmth, would average that part out.", "The lowest plasmon is taken as the first energy at which ε₁ rises through zero with an ε₂ under 2, or under 5 if that zero is sharp. The strongest peak of energy loss can lie far higher. Over 8 eV ε₁ often grazes zero, so the plasmon can be many eV wide, and another zero could have counted. Its energy hasn't been tested against measurement.", "The remaining notes are on the crystal's structure and ground state.", "r²SCAN can give a metal moments that are too large, or that the real one lacks, and can choose the wrong order.", "r²SCAN's large moments on Mn made several metals' volumes over 5% too large in our tests."], "caution": "The crystal's structure or ground state is in some doubt; see the notes after the results.", "values": {"unscreened_plasma_energy_of_free_electrons_eV": 1.04, "polarisation_of_plasmon_and_onset": "in the direction in which the crystal conducts best", "lowest_plasmon_eV": 8.58, "interband_onset_eV": null, "reflectance_percent": {"450 nm": 52, "550 nm": 54, "633 nm": 56, "650 nm": 57}, "permittivity_at_633_nm": {"ε1": 1.2, "ε2": 24}, "interband_ε2": {"0.5 eV": 65, "0.75 eV": 53, "1 eV": 45, "1.25 eV": 38, "1.5 eV": 34, "2 eV": 24, "3 eV": 17, "5 eV": 10}, "colour_CIELAB": {"L*": 79, "a*": 1, "b*": 2, "C*": 2}, "sunlight_absorbed_by_an_opaque_piece_percent": 42, "daylight_through_a_10_nm_film_percent": 20, "width_of_hyperbolic_range_eV": null, "absorption_of_a_small_sphere_in_water_um2_per_um3": {"400 to 700 nm": 12, "700 to 1350 nm": 3.8}, "mean_interband_ε2_from_800_to_2500_nm": 46}, "structure": {"cell": {"a": 7.193}, "sites": [["Hf", "4a", 0, 0, 0], ["Nb", "4c", 0.25, 0.25, 0.25], ["Mn", "16e", 0.6252, 0.6252, 0.6252]], "relaxed_in": "r²SCAN", "starting_structure": "a calculated one from the Alexandria database"}, "ground_state": {"method": "r²SCAN", "program": "dft", "energy_above_hull_meV_per_atom": 38, "magnetic_order": "antiferromagnetic"}, "notes_on_the_results": {"notes": ["The free electrons' plasma energy is 1.04 eV (1.1 at 45° from a, 1.1 at 48° from c and 0.9 at 42° from c). The plasmon is given for light polarised in the direction in which the crystal conducts best. With the transitions between bands, the lowest plasmon lies at 8.58 eV, where that polarisation's ε₁ rises through zero and ε₂, with the free electrons' part, is 2.1. With such a loss a zero counts only if its width is under a fifth of its energy, and this one's width is 1.35 eV.", "For light polarised in the direction in which the crystal conducts best, the ε₂ of the transitions between bands is already over 1 at 0.3 eV, the lowest energy that is looked at, so no onset is given. A clear window, in which it stays under 1 just above the plasmon, is looked for only where the plasmon lies under 5 eV.", "At 633 nm, by axis, ε is −2.3 + 25i at 3° from c, 2.6 + 24i at 45° from a and 3.1 + 24i at 45° from b. Depending on the polarisation, the reflectance runs from 55 to 59%, a contrast of 4 points.", "The absorption of a small sphere of it in water has no strong, clear peak between 0.5 and 5 eV, but rises to 53 μm² per μm³ by 5 eV. The sphere's plasmon needs ε₁ near −3.5 and a small ε₂.", "From 2.51 eV to 3.46 eV, ε₁ is negative for one polarisation and positive for another, and that is the widest of several such stretches. But to count as hyperbolic it has to be larger in size than ε₂ in both, and no such range is 0.05 eV wide. Within that stretch it comes nearest at 2.83 eV, where ε is −1.3 + 20i at 45° from b and 1.3 + 19i at 46° from a.", "The order of its spins splits polarisations that the structure makes alike, so its contrast between polarisations and any hyperbolic range may owe something to that order, and aren't given as values.", "The remaining notes are on the crystal's structure and ground state.", "In its magnetic order, a distortion strains the crystal by up to 2.0% and shifts atoms by up to 0.09 Å, which is averaged out in the structure that is given."]}, "run_times": {"this_property": ["r²SCAN single point with independent-particle optics (12 atoms, 500 k-points, 217 bands, k·p interpolation between the k-points, spin-polarised): 6.9 min on 16 vCPUs (Intel Xeon)."]}}